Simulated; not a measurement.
{"formula": "LuCrO3", "space_group": "Pnma", "property": "electronic permittivity and Born charges", "method": {"name": "HSE06 perturbation theory, with the ions held, on the structure from r²SCAN+U (U = 1 eV on Cr), in its magnetic order", "program": "dft", "known_error": "In our tests of HSE06 on 15 magnetic insulators, beside four in which it gave no value or didn't finish, the electronic permittivity was typically 6% from the measured one, and no crystal's mean error was much over 10%, except in two compounds of Eu, whose values were 20 and 51% too high."}, "notes": ["The indices and the reflectance, at normal incidence, hold well below the gap and above the vibrations, and the polarisability is by Clausius and Mossotti's relation. A single permittivity is a mean over directions, and the single index and the reflectance follow from the mean electronic permittivity. The principal indices are listed lowest first, and the birefringence is their spread.", "Tensors have x along a and y in the plane of a and b, and a Born tensor is that of the atom at its site's listed position, with a row for each direction of the field. An element's sites are numbered in the structure's order.", "The structure's stability wasn't tested in HSE06.", "The remaining notes are on the crystal's structure and ground state.", "In our tests on oxides, the gap in r²SCAN with a U missed measured ones by 0.5 eV on average, and was about as often too wide as too narrow.", "r²SCAN+U can choose the wrong magnetic order, or give one to a crystal that really has none."], "structure": {"cell": {"a": 5.502, "b": 7.485, "c": 5.167}, "sites": [["Lu", "4c", 0.0716, 0.25, 0.479], ["Cr", "4a", 0, 0, 0], ["O", "4c", 0.4566, 0.25, 0.6185], ["O", "8d", 0.1952, 0.5597, 0.6893]], "relaxed_in": "r²SCAN+U (U = 1 eV on Cr)", "starting_structure": "a calculated one from the Materials Project"}, "values": {"electronic_permittivity": 4.61, "refractive_index": 2.15, "principal_refractive_indices": [2.127, 2.146, 2.168], "birefringence": 0.04, "reflectance_below_the_gap": 0.133, "electronic_polarisability_Å3_per_formula_unit": 6.94, "electronic_permittivity_tensor": [[4.7, 0, 0], [0, 4.53, 0], [0, 0, 4.61]], "born_charges_e": [{"site": "Lu", "mean": 3.79, "tensor": [[3.89, 0, 0.15], [0, 3.58, 0], [0.19, 0, 3.9]]}, {"site": "Cr", "mean": 3.35, "tensor": [[3.47, -0.1, -0.05], [-0.17, 3.33, -0.19], [0.23, 0.24, 3.26]]}, {"site": "O1", "mean": -2.38, "tensor": [[-1.84, 0, -0.38], [0, -3.08, 0], [-0.32, 0, -2.21]]}, {"site": "O2", "mean": -2.38, "tensor": [[-2.76, 0.17, 0.55], [0.14, -1.91, -0.05], [0.56, -0.11, -2.47]]}]}, "ground_state": {"method": "r²SCAN+U", "program": "dft", "energy_above_hull_meV_per_atom": 0, "magnetic_order": "antiferromagnetic"}, "run_times": {"this_property": ["HSE06 single point (20 atoms, 18 k-points, spin-polarised): 31 s on 16 vCPUs (AMD EPYC).", "HSE06 DFPT permittivity and Born charges with their ground state (20 atoms, 18 k-points, further k-points of its own for the field's response, spin-polarised): 8.2 min on 16 vCPUs (AMD EPYC).", "Together these used 2.3 vCPU-hours."]}}